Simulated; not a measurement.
{"formula": "Li2CaP2O7", "space_group": "R32", "property": "electric field gradients and quadrupole couplings", "method": {"name": "r²SCAN", "program": "dft", "known_error": "In our tests on 74 crystals, 83 quadrupole couplings of various elements lay typically 10% from the measured ones, and within 25% four times in five, though small ones can be far off."}, "notes": ["The gradients are for atoms at rest. Vzz is the tensor's principal value of largest size. A coupling is the size of eQVzz/h, for the isotope's tabulated quadrupole moment Q (Stone, IAEA, INDC(NDS)-0833, 2021). A site's number counts its element's sites in the structure's order.", "The remaining notes are on the crystal's structure and ground state.", "The gap in r²SCAN is typically 20 to 30% too narrow, by our tests."], "values": {"sites": {"Li": {"Vzz_1e21_V_per_m2": 0.36, "asymmetry": 0.0, "Vzz_axis": "along c", "isotope": "7Li", "quadrupole_coupling_size_MHz": 0.346, "highest_NQR_line_MHz": 0.173}, "Ca": {"Vzz_1e21_V_per_m2": -2.49, "asymmetry": 0.0, "isotope": "43Ca", "quadrupole_coupling_size_MHz": 2.46, "highest_NQR_line_MHz": 0.527}, "P": {"Vzz_1e21_V_per_m2": 6.52, "asymmetry": 0.0}, "O1": {"Vzz_1e21_V_per_m2": 15.6, "asymmetry": 0.0, "isotope": "17O", "quadrupole_coupling_size_MHz": 9.65, "highest_NQR_line_MHz": 2.9}, "O2": {"Vzz_1e21_V_per_m2": 8.5, "asymmetry": 0.16, "isotope": "17O", "quadrupole_coupling_size_MHz": 5.26, "highest_NQR_line_MHz": 1.57}}}, "structure": {"cell": {"a": 5.127, "c": 21.018}, "sites": [["Li", "6c", 0, 0, 0.2468], ["Ca", "3a", 0, 0, 0], ["P", "6c", 0, 0, 0.4244], ["O", "3b", 0, 0, 0.5], ["O", "18f", 0.0034, 0.2864, 0.4042]], "relaxed_in": "r²SCAN", "starting_structure": "a calculated one from the Alexandria database"}, "ground_state": {"method": "r²SCAN", "program": "dft", "energy_above_hull_meV_per_atom": 58, "magnetic_order": "none"}, "run_times": {"this_property": ["r²SCAN single point with electric field gradients (12 atoms, 256 k-points): 13 s on 4 vCPUs (Intel Xeon)."]}}